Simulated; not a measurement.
{"formula": "Li2O2", "space_group": "R3m", "property": "band gap", "method": {"name": "HSE06, without phonons or spin–orbit coupling, but for the values that name the coupling", "program": "dft", "known_error": "In our tests on crystals other than halides to which it gave 4 to 6 eV, HSE06 missed 14 measured band gaps by 0.4 eV on average, nearly always too narrow, and 28 edges of absorption by as much, either way."}, "notes": ["Coordinates of k are in the reciprocal axes of the conventional cell."], "caution": "The crystal's structure or ground state is in some doubt; see the notes after the results.", "values": {"band_gap_eV": 4.18, "gap_type": "direct", "valence_top_at": "zone-boundary point k = (0, 0, 1.5)", "conduction_bottom_at": "zone-boundary point k = (0, 0, 1.5)", "least_direct_gap_eV": 4.18, "band_gap_with_spin_orbit_eV": 4.16}, "measured": ["Measured on Li2O2 (P63/mmc): optical gap 3.0 eV (powder, 295 K, UV/Vis diffuse reflectance)."], "structure": {"cell": {"a": 3.085, "c": 11.797}, "sites": [["Li", "3a", 0, 0, 0], ["Li", "3a", 0, 0, 0.182], ["O", "3a", 0, 0, 0.4458], ["O", "3a", 0, 0, 0.5758]], "relaxed_in": "r²SCAN", "starting_structure": "a calculated one from the Alexandria database"}, "ground_state": {"method": "r²SCAN", "program": "dft", "energy_above_hull_meV_per_atom": 74, "band_gap_eV": 2.59, "magnetic_order": "none"}, "notes_on_the_results": {"notes": ["The gap with spin–orbit coupling is HSE06's, less the 0.02 eV that the coupling takes from the gap in r²SCAN on this structure.", "The remaining notes are on the crystal's structure and ground state.", "The crystal lies 74 meV per atom above another structure of this formula, one from the Materials Project in space group P6_3/mmc."]}, "run_times": {"this_property": ["HSE06 single point with band energies, 2 runs (4 atoms, 320 k-points, bands at 1 k-point): 5 to 7 s each on 16 vCPUs (AMD EPYC).", "r²SCAN+SOC single point with band energies (4 atoms, 320 k-points, with a search for the band edges over many further k-points): 8 s on 4 vCPUs (Intel Xeon).", "Together these used 3.7 vCPU-minutes.", "Of these, the runs added for a study of the band edges with spin–orbit coupling (methods run: r²SCAN+SOC) used 32 vCPU-seconds.", "A calculation may also rest on runs that weren't added for it."]}}